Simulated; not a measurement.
{"formula": "NdSmCl3", "space_group": "C2/m", "property": "refractive index and optical absorption", "method": {"name": "r²SCAN+rVV10 by independent particles, moved to HSE06's gap, without excitons, local fields, phonons or spin–orbit coupling", "program": "our DFT code", "known_error": "We have no test with 4f electrons held in the core, and in our tests on 54 other crystals with direct gaps over 1.2 eV, it missed the refractive index measured below the gap by 3% on average."}, "notes": ["The 4f electrons of Nd and Sm are held in the core, so every transition from or to them is missing, and the real crystal can absorb light below these onsets.", "The onsets share the error of HSE06's gap. In our tests on six semiconductors with 4f electrons in the core, HSE06's gap was narrower than the measured one, mostly an edge of absorption, by 0.35 eV on average and by up to 0.6.", "Coordinates of k are in the reciprocal axes of the conventional cell.", "The remaining notes are on the crystal's structure and ground state.", "Nd and Sm are calculated as trivalent, with their 4f electrons held in the core, so those moments and levels are left out. Their PAW files are pslibrary's, regenerated with an added f projector that was set by agreement with VASP."], "structure": {"cell": {"a": 15.258, "b": 3.961, "c": 10.321, "beta": 117.07}, "sites": [["Nd", "4i", 0.1392, 0, 0.2961], ["Sm", "4i", 0.4082, 0, 0.0538], ["Cl", "4i", 0.0525, 0, 0.7355], ["Cl", "4i", 0.2304, 0, 0.1155], ["Cl", "4i", 0.3457, 0, 0.4873]], "relaxed_in": "r²SCAN+rVV10", "starting_structure": "a calculated one from the Alexandria database"}, "values": {"refractive_index_at_long_wavelengths": 2.8, "electronic_permittivity": 7.82, "refractive_index_at_589_nm": 2.02, "refractive_index_at_589_nm_by_polarisation": {"along b": 1.6, "at 18° from a": 1.94, "at 45° from c": 2.81}, "birefringence_at_long_wavelengths": 0.243, "birefringence_at_589_nm": 1.218, "abbe_number": null, "onset_of_direct_absorption_at_1_per_μm_eV": 1.15, "onset_above_band_gap_eV": 0.04, "onset_of_direct_absorption_at_10_per_μm_eV": 1.39, "direct_absorption_at_589_nm_per_μm": 23, "efficiency_of_an_ideal_solar_cell_0.5_μm_thick_by_direct_absorption_percent": 31.7}, "ground_state": {"method": "r²SCAN+rVV10", "program": "our DFT code", "energy_above_hull_meV_per_atom": 0, "magnetic_order_without_4f_moments": "none"}, "notes_on_the_results": {"notes": ["Every transition is moved up by 0.39 eV, which makes the least direct gap 1.15 eV, as in HSE06. The band gap in HSE06 is 1.11 eV, and without phonons nothing is absorbed between the two.", "The transition across r²SCAN+rVV10's least direct gap, at a point near k = (0, 0.36, 0), is weak: its Kane energy 2|p|²/m is 0.05 eV, as a mean over polarisations. The first transition at that point whose mean Kane energy is 1 eV or more lies 2.00 eV higher.", "Some polarisation reaches 1 per μm at 1.15 eV, and at 1.26 eV all of them do, a spread of 0.12 eV. The first polarisation lies along b and the last at 14° from c, 90° apart.", "Up to 8 eV, the mean ε₂, smoothed by 0.1 eV, has 5 peaks, of which the lowest in energy and the most prominent are 7.4 at 1.5 eV, 8.1 at 2.0 eV, 5.6 at 2.7 eV and 3.4 at 4.9 eV.", "Light of 589 nm lies above the direct gap, so the index there is the real part of a complex one, which we haven't tested and which can change fast with the wavelength. The mean index doesn't rise from 656 nm to 486, where it is 3.11 and 2.29, so it has no Abbe number.", "Sunlight (AM1.5G) offers 44.1 mA/cm² above the band gap of 1.11 eV, of which a film 500 nm thick on a mirror, with no reflection at its front, absorbs 42.2. With only the radiative loss of a perfect absorber with that gap, a film's efficiency would be 31.7%.", "The remaining notes are on the crystal's structure and ground state.", "Sm's empty 4f level may really lie below the conduction band, and narrow the gap. Sm is really divalent in salts such as its diiodide, but is held trivalent here. This crystal's salt-forming anions can't take three electrons from each Sm, so it may really hold Sm²⁺, with another gap, volume and energy, or lie above a mixture that does. Nd is really divalent in salts such as its diiodide, but is held trivalent here. This crystal's salt-forming anions can't take three electrons from each Nd, so it may really hold Nd²⁺, with another gap, volume and energy, or lie above a mixture that does."]}, "run_times": {"this_property": ["Our DFT code, HSE06 single point with band energies (10 atoms, 81 k-points, bands at 10 k-points): 15 min on 16 vCPUs (Intel Xeon).", "Our DFT code, r²SCAN+rVV10 single point with independent-particle optics (10 atoms, 120 k-points, 60-point k-mesh for the optics, 113 bands, k·p interpolation between the k-points): 2.1 min on 4 vCPUs (Intel Xeon).", "Our DFT code, r²SCAN+rVV10 single point with independent-particle optics (10 atoms, 120 k-points, 1 k-point for the optics, 36 empty bands): 1.7 min on 4 vCPUs (Intel Xeon).", "Together these used 4.2 vCPU-hours."]}}